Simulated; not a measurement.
{"formula": "SrPd2SnP", "space_group": "P4/nmm", "property": "plasma frequency and Fermi velocity", "method": {"name": "r²SCAN", "program": "The DFT code and BoltzTraP2 26.3.1", "known_error": "In our tests on 28 metals, its plasma frequencies missed the measured ones by 13% in the median and were mostly too high, most of all in the magnets Fe and FeSn, at 1.7 and 2.6 times the measured."}, "notes": ["BoltzTraP2 interpolated the bands from 1650 irreducible k-points. The sums over the Fermi surface are at 300 K, without spin–orbit coupling. The plasma frequency is Drude's, unscreened. All electrons are taken to have one mean free path λ, which isn't calculated. Correlations that make electrons heavier are left out."], "structure": {"origin_choice": 2, "cell": {"a": 4.372, "c": 10.584}, "sites": [["Sr", "2c", 0.25, 0.25, 0.2277], ["Pd", "2a", 0.75, 0.25, 0], ["Pd", "2c", 0.25, 0.25, 0.6579], ["Sn", "2b", 0.75, 0.25, 0.5], ["P", "2c", 0.25, 0.25, 0.8833]], "relaxed_in": "r²SCAN", "starting_structure": "a calculated one from the Open Quantum Materials Database"}, "values": {"plasma_frequency_eV": 4.88, "rms_fermi_velocity_1e5_m_per_s": 6.02, "resistivity_times_mean_free_path_1e-16_ohm_m2": 12.9, "lowest_plasma_frequency_eV": 4.44, "highest_plasma_frequency_eV": 5.09, "resistivity_times_mean_free_path_along_best_axis_1e-16_ohm_m2": 12.1, "resistivity_times_mean_free_path_along_worst_axis_1e-16_ohm_m2": 14.9}, "ground_state": {"method": "r²SCAN", "program": "dft", "energy_above_hull_meV_per_atom": 57, "magnetic_order": "none"}, "notes_on_the_results": {"notes": ["The plasma frequency is 5.09 eV in the ab plane and 4.44 along c, with a root mean square of 4.88. On their own k-mesh, these sums have 0.51 states per eV and atom at the Fermi level.", "The resistivity times λ is 12.1 × 10⁻¹⁶ Ω m² in the ab plane and 14.9 along c, with a harmonic mean of 12.9."]}, "run_times": {"this_property": ["r²SCAN single point with band energies (10 atoms, 256 k-points, bands at 50 k-points): 27 s on 4 vCPUs (AMD EPYC).", "r²SCAN single point with band energies, 9 runs (10 atoms, 256 k-points): from 6 s (bands at 252 k-points) to 23 s (bands at 825 k-points) on 16 vCPUs (AMD EPYC), summing to 2.2 min.", "BoltzTraP2, band interpolation and Boltzmann transport, 5 runs (10 atoms, 6 bands): from 4 s (50 irreducible k-points) to 24 s (1,650 irreducible k-points) on 4 vCPUs (AMD EPYC), summing to 44 s.", "Together these used 40 vCPU-minutes."]}}